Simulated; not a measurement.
{"material": "amorphous SiO₂/largely crystalline HfO₂ with an oxide layer of 50% Ce and 50% Gd, at 10.9×10¹⁴ cations/cm²", "family": "thinner and thicker dipole layers between amorphous silica and largely crystalline hafnia", "design": {"dopant": "Ce", "codopant": "Gd", "share": 50, "cations": 12}, "added_cations_1e14_per_cm2": {"Ce": 5.44, "Gd": 5.44}, "method": "Learned potentials made this structure. NEP89 quenched the two films, and PET-MAD relaxed them, and then, with every mass set to 25 u, melted the middle of the stack at 5000 K, held it at 3200 K for 4.5 ps, cooled it to 1400 K in 9 ps and then to 100 K, and relaxed it. r²SCAN in VASP at 420 eV (PAW, Γ point, dipole correction) then relaxed it for up to 12 steps, towards 0.12 eV/Å. Atoms tagged 0 stayed where the potentials put them, and those tagged 2 moved as one body. A threshold shift is the vacuum step of a blank, which is the same stack with a layer of HfO₂, less this stack's. The learned potential is poor for open 4f shells, so it melted Y in place of Gd, and only the DFT relaxation tells the two apart. There Gd is trivalent, with its 4f electrons held in the core, so their levels are left out of the gap. Our DFT code has no PAW file of Eu, Gd or Yb with 4f in the core, so VASP calculated these cells. The undoped ones are our DFT code's. The blank's layer has as many cations as this one. What HSE06 adds to the blank is taken from a blank with eight. No cell was tested for whether bonds still join the silica to the hafnia.", "check_against_measurements": "At this dose the method failed its check. With La, Al and Y, mean shifts from the blank were 0.37 V off, where predicting no shift gives 0.29, though the three came out in the measured order. From the stack with no layer, which wasn't the check's zero, they were 0.20 V off. The measured values were interpolated or scaled from other doses, and the other elements and quantities are unchecked at this one. No measured shift was compared for Ce. Measured with Gd alone, in other stacks: about −0.35 V from a cap of unknown dose, though +0.11 V without the gate's silicon overlayer (Caraveo-Frescas et al., Applied Physics Letters, 2012).", "limits": "There is no silicon channel, gate metal or fixed charge, and the layer was put at the interface by hand. The potentials have no explicit long-range electrostatics. PET-MAD's energies favour large dipoles more than r²SCAN's do, so it probably exaggerates differences between layers. The slab's free faces can set its gap. The melt's height is fixed by an assumed volume for each oxide, which the added thickness mostly repeats.", "note": "This is one small glass. Its step scatters from glass to glass by 0.6 to 1.2 V, depending on the layer, so only the mean of many is a prediction. A state's shares are of its weight inside VASP's PAW spheres, and another division would give other shares.", "zero_of_the_shifts": "The blank only adds HfO₂ to HfO₂, which should shift nothing, yet its vacuum step lies 0.41 ± 0.05 V from that of the stack with no layer, for an unknown cause. So the zero of these shifts is unsure by about that much, and those from the blank were mostly more negative than the measured ones.", "threshold_shift_of_all_cells_V": {"mean": -0.702, "standard_error": 0.07, "cells": 125, "mean_from_the_stack_with_no_layer": -0.285}, "r2SCAN": {"vacuum_step_hafnia_less_silica_eV": -1.432, "slab_gap_eV": 0.93, "highest_filled_state_shares": {"O": 0.94, "Si": 0.0, "Hf": 0.0, "Ce": 0.0, "Gd": 0.06}, "lowest_empty_state_shares": {"O": 0.01, "Si": 0.0, "Hf": 0.0, "Ce": 0.98, "Gd": 0.0}, "threshold_shift_V": 0.196, "largest_force_left_eV_per_angstrom": 0.475, "dopants": {"Ce": {"effective_coordination_number": 5.71, "oxygen_bond_angstrom": 2.268, "share_of_its_oxygens_on_Si": 0.24, "share_of_its_oxygens_on_Hf": 0.62}, "Gd": {"effective_coordination_number": 5.1, "oxygen_bond_angstrom": 2.276, "share_of_its_oxygens_on_Si": 0.35, "share_of_its_oxygens_on_Hf": 0.42}}, "Si_O_Si_bridges": 42, "oxygens_on_one_Si": 12, "O_O_bonds": 0}, "structure_from_the_learned_potentials": {"cell_angstrom": [10.5, 10.5, 31.0], "elements": "O Si O O Si Si O O O O O Si O Si O Si O O Si O O O O Si Si O Si O Si O Si O O O Si Si O O Si O O O Si O Si O Si Si Si O O O Si Si O O O Si O O O O O O O Si O O O O O O O O O Hf Hf O O O O O O O O Hf O O O O O O O Hf O O O O O O Hf Hf O O O O Hf O Hf Hf O O O Hf Hf O O O O Hf O O O Hf O Hf O O O Hf Hf Hf O Hf O Hf O Hf Hf Hf Hf O O Hf O O O O Ce O O O Ce Ce Ce O O O O Gd Gd Gd O O Gd O O O O Gd Ce Gd O Ce O O O", "tags": "100000110010011000101101101111001010101110010001001100001110001000001010212211122222122112221212211112211111122111121221112122222222221111221111111111111111111111111111111111111", "positions_angstrom": [[8.32, 9.447, 9.74], [5.124, 1.172, 6.331], [5.323, 3.706, 8.669], [8.865, 1.651, 6.034], [7.66, 2.62, 6.553], [10.136, 1.412, 7.004], [0.609, 1.809, 17.984], [4.003, 0.348, 10.521], [8.237, 4.099, 6.3], [4.528, 6.225, 8.675], [2.084, 7.866, 12.935], [8.641, 9.618, 8.161], [7.549, 8.554, 5.309], [6.584, 8.784, 16.403], [4.575, 3.884, 13.896], [0.167, 6.698, 8.695], [8.772, 8.165, 7.459], [3.753, 8.69, 9.136], [2.974, 10.03, 9.551], [9.89, 0.076, 7.882], [1.314, 2.834, 10.111], [8.161, 8.467, 16.782], [0.75, 8.021, 7.899], [1.573, 9.142, 12.119], [3.921, 2.548, 13.293], [2.434, 0.303, 8.195], [7.162, 8.821, 10.685], [8.078, 7.922, 11.725], [2.246, 3.75, 11.055], [3.26, 4.537, 10.058], [5.025, 7.752, 8.72], [9.002, 6.321, 5.49], [6.118, 1.83, 10.413], [10.246, 2.674, 8.033], [1.447, 1.05, 14.016], [6.013, 2.256, 8.866], [0.23, 1.861, 13.295], [3.163, 4.462, 7.272], [10.209, 2.698, 9.763], [1.962, 10.492, 12.877], [6.401, 10.006, 11.502], [3.552, 1.296, 5.951], [1.809, 5.321, 6.969], [0.936, 0.143, 15.274], [9.44, 5.14, 6.519], [1.423, 5.681, 8.522], [2.34, 0.419, 6.585], [9.702, 7.552, 11.594], [8.935, 7.883, 5.85], [7.305, 10.165, 7.436], [1.829, 9.438, 10.539], [9.968, 6.467, 12.739], [4.047, 4.688, 8.664], [1.264, 8.144, 6.35], [5.156, 1.198, 7.969], [0.493, 4.634, 6.249], [6.164, 7.894, 9.862], [5.316, 0.772, 11.358], [9.655, 1.31, 10.37], [9.471, 5.82, 7.996], [0.996, 1.225, 6.179], [10.416, 8.448, 5.446], [10.371, 8.987, 12.096], [2.024, 6.709, 6.103], [6.22, 2.295, 5.841], [6.49, 9.203, 6.388], [7.465, 2.416, 8.157], [5.609, 8.139, 7.244], [10.208, 7.141, 10.152], [2.268, 9.375, 6.062], [3.247, 2.752, 11.85], [5.518, 10.246, 5.654], [4.409, 5.087, 25.641], [3.003, 8.553, 21.337], [6.893, 10.336, 23.873], [8.368, 3.337, 25.26], [9.487, 6.868, 21.487], [5.535, 8.56, 22.025], [3.263, 6.199, 19.77], [1.643, 3.333, 23.874], [4.411, 8.585, 25.637], [6.89, 3.338, 23.877], [9.615, 3.345, 23.673], [4.411, 1.586, 25.638], [0.043, 7.387, 15.468], [5.778, 5.087, 24.168], [4.368, 10.338, 23.68], [0.145, 3.236, 20.131], [1.454, 4.634, 12.171], [1.643, 6.833, 23.876], [1.969, 1.581, 25.688], [9.663, 1.589, 25.626], [8.291, 1.687, 21.569], [0.53, 5.084, 24.159], [0.279, 0.021, 20.042], [7.223, 8.588, 25.689], [1.968, 5.081, 25.689], [0.312, 1.534, 22.082], [2.94, 8.545, 18.395], [5.562, 1.461, 21.965], [1.578, 1.748, 20.472], [0.533, 8.582, 24.157], [4.364, 6.839, 23.682], [4.995, 5.098, 22.037], [8.401, 5.146, 21.366], [3.066, 6.939, 16.278], [6.8, 1.415, 20.16], [8.451, 4.968, 17.358], [6.923, 8.547, 20.346], [0.533, 1.583, 24.156], [7.224, 1.586, 25.688], [2.837, 0.207, 19.804], [8.202, 10.024, 14.113], [9.429, 10.337, 21.59], [4.428, 3.214, 21.518], [1.969, 8.585, 25.688], [5.535, 10.181, 20.047], [6.892, 6.836, 23.878], [1.646, 10.334, 23.871], [4.205, 6.897, 18.041], [0.438, 7.063, 19.969], [8.38, 7.291, 19.645], [9.662, 5.089, 25.633], [9.367, 3.471, 21.616], [9.663, 8.585, 25.629], [8.369, 6.835, 25.261], [4.363, 3.342, 23.683], [9.616, 6.838, 23.672], [7.221, 5.086, 25.691], [3.114, 3.332, 25.267], [8.369, 10.335, 25.258], [5.78, 1.586, 24.166], [9.619, 10.337, 23.672], [3.115, 10.333, 25.264], [0.291, 8.708, 21.944], [7.459, 1.345, 15.022], [2.876, 3.38, 20.23], [4.332, 6.909, 21.42], [3.115, 6.832, 25.267], [5.781, 8.587, 24.166], [4.09, 10.325, 21.558], [8.119, 2.256, 18.794], [0.386, 5.164, 22.012], [1.516, 8.846, 19.877], [3.033, 1.539, 21.924], [8.08, 2.264, 13.351], [5.578, 8.438, 17.648], [3.431, 10.15, 16.187], [9.652, 0.463, 17.917], [5.51, 1.727, 18.373], [0.58, 5.284, 17.883], [8.995, 1.671, 16.182], [4.395, 0.045, 17.905], [1.837, 8.75, 16.122], [8.46, 7.714, 14.386], [6.608, 3.093, 15.885], [2.773, 1.974, 14.323], [6.372, 10.398, 16.215], [7.824, 5.746, 14.18], [9.168, 0.628, 12.3], [1.409, 5.04, 19.904], [1.392, 6.004, 13.947], [8.118, 10.215, 19.83], [8.236, 8.568, 21.87], [10.168, 3.625, 16.707], [5.052, 1.352, 12.868], [5.317, 5.367, 17.233], [5.56, 7.123, 19.859], [6.003, 3.331, 20.247], [9.62, 3.961, 12.825], [9.608, 6.884, 17.828], [5.943, 5.074, 15.049], [9.488, 3.869, 10.627], [6.693, 3.758, 18.034], [0.375, 8.914, 17.963], [6.322, 7.754, 15.17], [0.167, 4.41, 14.788]]}, "structure_after_r2SCAN": {"cell_angstrom": [10.5, 10.5, 31.0], "elements": "O Si O O Si Si O O O O O Si O Si O Si O O Si O O O O Si Si O Si O Si O Si O O O Si Si O O Si O O O Si O Si O Si Si Si O O O Si Si O O O Si O O O O O O O Si O O O O O O O O O Hf Hf O O O O O O O O Hf O O O O O O O Hf O O O O O O Hf Hf O O O O Hf O Hf Hf O O O Hf Hf O O O O Hf O O O Hf O Hf O O O Hf Hf Hf O Hf O Hf O Hf Hf Hf Hf O O Hf O O O O Ce O O O Ce Ce Ce O O O O Gd Gd Gd O O Gd O O O O Gd Ce Gd O Ce O O O", "tags": "100000110010011000101101101111001010101110010001001100001110001000001010212211122222122112221212211112211111122111121221112122222222221111221111111111111111111111111111111111111", "positions_angstrom": [[8.32, 9.484, 9.751], [5.124, 1.172, 6.331], [5.323, 3.706, 8.669], [8.865, 1.651, 6.034], [7.66, 2.62, 6.553], [10.136, 1.412, 7.004], [0.698, 1.746, 17.636], [4.056, 0.321, 10.517], [8.237, 4.099, 6.3], [4.528, 6.225, 8.675], [2.134, 7.728, 12.875], [8.641, 9.618, 8.161], [7.549, 8.554, 5.309], [6.547, 8.904, 15.964], [4.188, 4.032, 13.681], [0.167, 6.698, 8.695], [8.772, 8.165, 7.459], [3.753, 8.69, 9.136], [2.994, 10.041, 9.549], [9.89, 0.076, 7.882], [1.273, 2.768, 10.031], [8.128, 8.661, 16.389], [0.75, 8.021, 7.899], [1.606, 9.035, 12.131], [3.782, 2.554, 13.197], [2.434, 0.303, 8.195], [7.159, 8.838, 10.676], [8.108, 7.897, 11.65], [2.211, 3.658, 10.968], [3.259, 4.483, 10.047], [5.025, 7.752, 8.72], [9.002, 6.321, 5.49], [6.13, 1.854, 10.421], [10.246, 2.674, 8.033], [1.354, 1.041, 13.973], [6.013, 2.256, 8.866], [0.237, 1.769, 13.08], [3.163, 4.462, 7.272], [10.164, 2.762, 9.695], [1.944, 10.238, 13.142], [6.416, 10.024, 11.516], [3.552, 1.296, 5.951], [1.809, 5.321, 6.969], [0.726, 0.282, 15.29], [9.44, 5.14, 6.519], [1.423, 5.681, 8.522], [2.34, 0.419, 6.585], [9.738, 7.501, 11.552], [8.935, 7.883, 5.85], [7.305, 10.165, 7.436], [1.87, 9.503, 10.604], [10.007, 6.391, 12.638], [4.047, 4.688, 8.664], [1.264, 8.144, 6.35], [5.156, 1.198, 7.969], [0.493, 4.634, 6.249], [6.158, 7.911, 9.868], [5.337, 0.799, 11.363], [9.505, 1.411, 10.249], [9.471, 5.82, 7.996], [0.996, 1.225, 6.179], [10.416, 8.448, 5.446], [10.412, 8.912, 12.09], [2.024, 6.709, 6.103], [6.22, 2.295, 5.841], [6.49, 9.203, 6.388], [7.465, 2.416, 8.157], [5.609, 8.139, 7.244], [10.23, 7.202, 10.109], [2.268, 9.375, 6.062], [3.146, 2.561, 11.731], [5.518, 10.246, 5.654], [4.231, 5.189, 24.959], [2.908, 8.637, 20.709], [6.716, 10.438, 23.191], [8.19, 3.438, 24.578], [9.312, 6.955, 20.855], [5.425, 8.668, 21.364], [3.204, 6.34, 19.182], [1.466, 3.435, 23.192], [4.233, 8.687, 24.955], [6.713, 3.439, 23.196], [9.438, 3.447, 22.991], [4.234, 1.688, 24.956], [0.046, 7.378, 15.16], [5.601, 5.189, 23.486], [4.191, 10.44, 22.998], [0.022, 3.389, 19.436], [1.45, 4.542, 12.08], [1.466, 6.935, 23.194], [1.791, 1.683, 25.006], [9.486, 1.69, 24.944], [8.124, 1.734, 21.01], [0.352, 5.186, 23.477], [0.151, 0.008, 19.427], [7.045, 8.69, 25.007], [1.79, 5.183, 25.007], [0.147, 1.661, 21.368], [2.893, 8.594, 17.752], [5.393, 1.561, 21.316], [1.385, 1.819, 19.711], [0.355, 8.684, 23.475], [4.187, 6.94, 23.0], [4.816, 5.174, 21.38], [8.25, 5.217, 20.71], [3.12, 6.84, 15.687], [6.672, 1.52, 19.574], [8.446, 5.098, 16.915], [6.787, 8.672, 19.674], [0.356, 1.684, 23.474], [7.046, 1.687, 25.006], [2.703, 0.247, 19.145], [8.185, 9.924, 13.909], [9.275, 10.426, 20.932], [4.226, 3.282, 20.878], [1.791, 8.686, 25.006], [5.381, 10.305, 19.434], [6.715, 6.938, 23.196], [1.468, 10.436, 23.189], [4.184, 7.015, 17.533], [0.303, 7.167, 19.394], [8.259, 7.394, 19.054], [9.484, 5.191, 24.952], [9.197, 3.516, 20.901], [9.486, 8.687, 24.947], [8.192, 6.936, 24.579], [4.186, 3.444, 23.001], [9.438, 6.939, 22.99], [7.044, 5.188, 25.009], [2.936, 3.434, 24.585], [8.192, 10.437, 24.576], [5.603, 1.688, 23.484], [9.441, 10.439, 22.99], [2.938, 10.434, 24.582], [0.154, 8.792, 21.318], [7.251, 1.507, 14.701], [2.758, 3.406, 19.51], [4.259, 7.014, 20.82], [2.938, 6.934, 24.585], [5.604, 8.689, 23.484], [3.937, 10.436, 20.915], [8.083, 2.659, 18.504], [0.194, 5.252, 21.38], [1.435, 8.907, 19.296], [2.862, 1.613, 21.216], [8.006, 2.221, 13.048], [5.572, 8.579, 17.235], [3.438, 10.102, 15.592], [9.739, 0.282, 17.202], [5.621, 1.749, 17.711], [0.64, 5.402, 17.377], [8.793, 1.738, 15.882], [4.303, 0.163, 17.332], [1.9, 8.696, 15.494], [8.455, 7.716, 14.128], [6.457, 3.233, 15.367], [2.683, 1.962, 14.266], [6.219, 10.47, 15.685], [7.763, 5.703, 13.785], [9.156, 0.563, 12.116], [1.38, 5.164, 19.423], [1.594, 5.717, 13.924], [7.974, 10.35, 19.162], [8.092, 8.693, 21.205], [10.153, 3.592, 16.604], [5.046, 1.432, 12.877], [5.312, 5.496, 16.773], [5.506, 7.162, 19.273], [5.765, 3.397, 19.617], [9.439, 4.065, 12.676], [9.607, 6.933, 17.337], [5.766, 5.282, 14.591], [9.506, 4.017, 10.466], [6.648, 3.945, 17.596], [0.4, 8.914, 17.388], [6.282, 7.772, 14.819], [0.101, 4.289, 14.612]]}, "run_times": ["melt and quench of 2 cells with the learned potential PET-MAD, 64 runs (177 atoms): 2,506 to 5,642 s each on 4 vCPUs (AMD EPYC, Intel Xeon).", "r²SCAN relaxation in VASP, 128 runs (177 atoms): 2,319 to 20,330 s each on 16 vCPUs (AMD EPYC, Intel Xeon).", "HSE06 single point in VASP, 4 runs (177 atoms): 1,984 to 5,320 s each on 16 vCPUs (AMD EPYC)."]}